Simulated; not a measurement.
{"formula": "Ba6Si2Bi", "space_group": "Immm", "property": "a calculation that gave no result", "of": {"calculation": "the spins' linear response", "settings": {"transition": "Curie", "functional": "r2SCAN"}}, "method": {"name": "the spins' linear response, for the crystal as relaxed in r²SCAN", "program": "dft"}, "caution": "The crystal's structure or ground state is in some doubt; see the notes after the results.", "structure": {"cell": {"a": 10.938, "b": 11.558, "c": 11.922}, "sites": [["Ba", "8l", 0, 0.2866, 0.223], ["Ba", "8m", 0.201, 0, 0.1796], ["Ba", "8n", 0.2856, 0.3158, 0], ["Si", "4g", 0, 0.1083, 0], ["Si", "4i", 0, 0, 0.3969], ["Bi", "2b", 0, 0.5, 0.5], ["Bi", "2d", 0.5, 0, 0.5]], "relaxed_in": "r²SCAN", "starting_structure": "a calculated one from the Alexandria database"}, "ground_state": {"method": "r²SCAN", "program": "dft", "energy_above_hull_meV_per_atom": 54, "magnetic_order": "ferromagnetic", "kind_of_order_is_decided_in_this_method": false}, "notes_on_the_results": {"notes": ["The calculation in r²SCAN gave no ordering temperature. The response couldn't be completed, as happens where a moment dies on the finer mesh or the state is unstable, so there are no values.", "The remaining notes are on the crystal's structure and ground state.", "The magnetic order is undecided, since the lowest states are too close to rank with confidence. DFT often gives a metal weak moments that the real one lacks, so this one's may not be real."]}, "run_times": {"this_calculation": ["r²SCAN single point (18 atoms, 3×3×3 k-mesh, spin-polarised, light settings): 28 s on 4 vCPUs (AMD EPYC).", "r²SCAN single point with exchange couplings, stopped by an error (18 atoms, 5×5×5 k-mesh, spin-polarised): 33 min on 16 vCPUs (AMD EPYC).", "Together these used 8.7 vCPU-hours."]}}